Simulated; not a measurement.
{"formula": "BaPr2ZnO5", "space_group": "I4/mcm", "property": "surface energy and band edges", "of": {"face": "(1 0 1)", "termination": "half a plane of O, with Pr at 1.01 Å beneath it as cut"}, "method": {"name": "r²SCAN on a slab, with HSE06 for the band edges that are marked so", "program": "our DFT code", "known_error": "In our tests on ten faces, ionisation energies were on average 0.4 eV off in HSE06 and 0.8 in r²SCAN, and up to 1.1 and 1.7 too low (MgO), and seven faces' affinities 0.3 and 0.4 eV off on average, and up to 0.9 and 1.2; the surface energy is untested."}, "notes": ["The band edges are the crystal's own, and leave out the face's states in the gap.", "The cut leaves half of one plane on each side, and a face that ends in a whole plane can have very different values.", "The cut breaks 15.2 Pr–O (2.34 to 2.66 Å), 10.9 Ba–O (2.90 to 2.96 Å) and 2.2 Zn–O (1.95 Å) bonds per nm², for the two new faces together.", "The band edges leave out the 4f levels of Pr, which may really lie in the gap and set the ionisation energy or the affinity.", "The slab is bare and stoichiometric. A learned potential (PET-OMat) chose its cut and starting positions, from which r²SCAN relaxed it, with its middle held. A reconstruction may have been missed.", "The remaining notes are on the crystal's structure and ground state.", "Pr is calculated as trivalent, with its 4f electrons held in the core, so their moment and levels are left out. Its PAW file is pslibrary's, regenerated with an added f projector that was set by agreement with VASP.", "Pr's filled 4f level can really lie above the anions' bands, and narrow the gap greatly.", "The gap in r²SCAN is usually too narrow, unless a real 4f level lies inside it."], "structure": {"cell": {"a": 6.831, "c": 11.589}, "sites": [["Ba", "4a", 0, 0, 0.25], ["Pr", "8h", 0.1724, 0.6724, 0], ["Zn", "4b", 0, 0.5, 0.25], ["O", "4c", 0, 0, 0], ["O", "16l", 0.144, 0.644, 0.3677]], "relaxed_in": "r²SCAN", "starting_structure": "a calculated one from the Open Quantum Materials Database", "slab": {"atoms": 108, "thickness_A": 17.7, "surface_cell": {"a": 6.83, "b": 13.45, "gamma": 90.0}}}, "values": {"surface_energy_J_per_m2": 1.18, "ionisation_energy_eV": 5.34, "electron_affinity_eV": 1.89, "ionisation_energy_hse06_eV": 6.03, "electron_affinity_hse06_eV": 1.55, "gap_at_face_eV": 3.07, "filled_surface_states_above_valence_top_eV": 0.18, "empty_surface_states_below_conduction_bottom_eV": 0.21, "tensile_surface_stress_averaged_over_directions_N_per_m": 0.0, "outer_atoms_move_out_from_slab_middle_A": {"O": {"least": -0.49, "greatest": -0.24}}}, "ground_state": {"method": "r²SCAN", "program": "our DFT code", "energy_above_hull_meV_per_atom": 0, "magnetic_order_without_4f_moments": "none"}, "notes_on_the_results": {"notes": ["Another cut of this face gives 1.19 J/m²."]}, "run_times": {"this_property": ["The learned potential PET-OMat, first guess at the structure, which DFT may not use (18 atoms): 11 s on 4 vCPUs (AMD EPYC).", "The learned potential PET-OMat, screening and relaxations of candidate slabs, 3 runs (at most 128 atoms): from 2.1 min (1 face) to 12 min (12 faces) on 16 vCPUs (AMD EPYC), summing to 17 min.", "Our DFT code, r²SCAN relaxation in a fixed cell, 8 runs (cell with vacuum): from 39 s (90 atoms, 3 k-points, 5 steps) to 1.8 min (108 atoms, 6 k-points, 6 steps) on 16 vCPUs (AMD EPYC), summing to 9.7 min.", "Our DFT code, r²SCAN single point, 14 runs: from 12 s (36 atoms, 30 k-points) to 1.7 min (144 atoms, 6 k-points, cell with vacuum) on 16 vCPUs (AMD EPYC), summing to 8.5 min.", "Our DFT code, r²SCAN single point, 2 runs (18 atoms): 27 s (63 k-points) and 38 s (66 k-points) on 4 vCPUs (AMD EPYC).", "Our DFT code, r²SCAN single point with band energies, 4 runs (cell with vacuum): from 2.4 min (108 atoms, 6 k-points, bands at 17 k-points) to 3.6 min (144 atoms, 6 k-points, bands at 14 k-points) on 16 vCPUs (AMD EPYC), summing to 11 min.", "Our DFT code, r²SCAN single point with band energies (18 atoms, 3×3×3 k-mesh, bands at 1 k-point): 9 s on 4 vCPUs (AMD EPYC).", "Our DFT code, HSE06 single point with band energies (18 atoms, 3×3×3 k-mesh, bands at 2 k-points): 48 s on 16 vCPUs (AMD EPYC).", "Our DFT code, HSE06 single point, 3 runs (2 k-points, cell with vacuum): from 12 min (72 atoms) to 29 min (90 atoms) on 32 vCPUs (AMD EPYC), summing to 55 min.", "Our DFT code, HSE06 single point (54 atoms, 4 k-points, cell with vacuum): 69 min on 16 vCPUs (AMD EPYC).", "Together these used 60 vCPU-hours.", "These runs were for 4 cuts of its faces together."]}}